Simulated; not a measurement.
{"formula": "Fr2AmTe3O12", "space_group": "R-3m", "property": "Bader charges", "method": {"name": "r²SCAN, with Bader's analysis of the density", "program": "our DFT code", "known_error": "In our tests on over 100 crystals, our DFT code's and VASP's mean charges of an element differed by 0.01 e in the median, and by about 0.3 e at most, in perchlorates, where our DFT code's match a calculation with all the electrons."}, "notes": ["A Bader charge is not an oxidation state: in a salt it's usually smaller, and in an alloy it also counts how the atoms share the space.", "Our own script averages the atoms' charges, and gives any maximum of the density on a bond between two like atoms of a non-metal or metalloid to those atoms.", "The values leave out spin–orbit coupling.", "The remaining notes are on the crystal's structure and ground state.", "Nearly all the compounds of Am and Fr from which the hull is built are copies of like elements' compounds, so a missing competing phase is likelier than usual.", "A partly filled 5f shell has several states in r²SCAN, and a calculation can end in one that is up to 0.1 eV per atom above the lowest, with another gap and another ranking of the magnetic orders. In our tests against measurement, r²SCAN bound trivalent americium too weakly, by about 0.8 eV for each Am atom, and tetravalent by 0.4. So it can make americium divalent where it really isn't.", "The ground state's moments on americium are the spins alone, without the orbital moments that spin–orbit coupling brings. In trivalent americium, the usual kind, the orbital moment cancels the spin, so americium may really have no moment.", "r²SCAN puts the filled 5f levels of americium too high and the empty ones too low, so the real gap may be much wider than r²SCAN's, as it was by 1.5 to 2 eV in our tests of three dioxides.", "With spin–orbit coupling a gap in r²SCAN is usually too narrow, so it needn't be nearer the real one than the gap without.", "r²SCAN can choose the wrong magnetic order, or give one to a crystal that really has none."], "caution": "The crystal's structure or ground state is in some doubt; see the notes after the results.", "structure": {"cell": {"a": 7.289, "c": 19.225}, "sites": [["Fr", "6c", 0, 0, 0.3779], ["Am", "3a", 0, 0, 0], ["Te", "9d", 0.5, 0, 0.5], ["O", "18h", 0.1304, 0.8696, 0.1851], ["O", "18h", 0.1361, 0.8639, 0.9292]], "relaxed_in": "r²SCAN", "starting_structure": "a guess, made by putting other elements into another crystal's structure, with its cell estimated from like compounds, by learned potentials and a fit to DFT's volumes"}, "values": {"mean_charges_e": {"Fr": 0.92, "Am": 2.45, "Te": 3.49, "O": -1.23}, "mean_basin_volumes_Å3": {"Fr": 39.5, "Am": 15.7, "Te": 8.5, "O": 14.6}}, "ground_state": {"method": "r²SCAN", "program": "our DFT code", "energy_above_hull_meV_per_atom": 0, "magnetic_order": "antiferromagnetic"}, "notes_on_the_results": {"notes": ["The remaining notes are on the crystal's structure and ground state.", "The ground state's band edges weren't searched for again with spin–orbit coupling, so its gap with that may be too wide."]}, "run_times": {"this_property": ["Our DFT code, r²SCAN single point with Bader charges (36 atoms, 64 k-points, spin-polarised): 2.2 min on 16 vCPUs (Intel Xeon)."]}}